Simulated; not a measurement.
{"formula": "CaIrN", "space_group": "P4_2/mmc", "property": "relaxed structure and formation energy", "method": {"name": "r²SCAN", "program": "dft", "known_error": "On compounds other than oxides and halides in our tests, it missed measured formation enthalpies by 0.06 eV per atom and volumes by 1.6% on average. Its competing phases and elements may have used one too. Put on one zero, their energies agreed within 0.13 meV per atom in nine of ten, but about one magnetic run in fifty ended in another state."}, "notes": ["A learned potential took the relaxation's first steps, and DFT finished it. No distortion of lower symmetry was looked for, except any that an order of spins or orbitals brings, so the crystal may be unstable against one.", "The values with spin–orbit coupling rest on a further run, with no atom moved. All the others leave it out.", "The hull is built from a list of measured and predicted phases of these elements, in the same method. Most of those were relaxed by a learned potential and then loosely by DFT, which in a few left the potential's cell as it was.", "In our tests the cohesive energies of 22 transition metals missed by 0.4 eV per atom on average, and a compound carries its elements' errors in proportion.", "The states at the Fermi level are averaged over about 0.1 eV.", "The formation energy is relative to fcc Ca, fcc Ir and N₂ molecules.", "Our list of phases has no other structure of this formula, so none was compared."], "values": {"formation_energy_eV_per_atom": -0.757, "energy_above_hull_meV_per_atom": 0, "cohesive_energy_eV_per_atom": 5.42, "band_gap_eV": 0.0, "states_at_fermi_level_per_eV_per_atom": 0.29, "unenhanced_sommerfeld_coefficient_mJ_per_K2_per_mol_of_atoms": 0.69, "density_g_per_cm3": 8.23, "volume_Å3_per_atom": 16.56, "magnetic_order": "none", "formation_energy_with_spin_orbit_eV_per_atom": -0.749, "band_gap_with_spin_orbit_eV": 0.0, "states_at_fermi_level_with_spin_orbit_per_eV_per_atom": 0.31, "dimensions_of_bonding": 3, "is_polar": false, "nearest_neighbours_Å": {"Ir–N": 1.86, "Ca–N": 2.59}, "neighbours": {"Ca": "4 N at 2.59 Å and 8 Ir at 3.18 Å [CaN₄ tetrahedron, angles 92 to 119°]", "Ir": "2 N at 1.86 Å (180° apart) and 8 Ca at 3.18 Å", "N": "2 Ir at 1.86 Å (180° apart) and 4 Ca at 2.59 Å [NIr₂Ca₄ octahedron, uneven bonds]"}, "shortest_distances_of_other_pairs_Å": {"Ca–Ca": 3.6, "Ir–Ir": 3.6}, "lowest_mixture_of_other_formulas": [{"formula": "Ca2IrN2", "space_group": "I4/mmm", "share_of_atoms": 0.833, "formation_energy_eV_per_atom": -0.808, "structure_is_by_analogy": true}, {"formula": "Ir", "share_of_atoms": 0.167}], "energy_above_that_mixture_meV_per_atom": -83}, "structure": {"cell": {"a": 3.714, "c": 7.203}, "sites": [["Ca", "2e", 0, 0, 0.25], ["Ir", "2b", 0.5, 0.5, 0], ["N", "2c", 0, 0.5, 0]], "relaxed_in": "r²SCAN", "before_relaxation": {"source": "a calculated one from the Alexandria database", "space_group": "P4_2/mmc", "cell": {"a": 3.745, "c": 7.251}, "sites": [["Ca", "2e", 0, 0, 0.25], ["Ir", "2b", 0.5, 0.5, 0], ["N", "2c", 0, 0.5, 0]]}}, "notes_on_the_results": {"notes": ["Through its 4 N, Ca shares edges with 2 Ca, and corners with 8 Ca (Ca–N–Ca 92 to 180°). That count leaves out Ir.", "The relaxed crystal is itself among the listed phases, one from OQMD.", "No lower state came from starting with parallel spins."]}, "run_times": {"relaxation_and_ground_state": ["The learned potential PET-MAD, first guess at the structure, which DFT may not use (6 atoms): 10 s on 4 vCPUs (Intel Xeon).", "r²SCAN single point, 5 runs (6 atoms): from 6 s (300 k-points, light settings) to 15 s (968 k-points) on 4 vCPUs (AMD EPYC), summing to 53 s.", "r²SCAN relaxation (6 atoms, 384 k-points, 5 steps): 10 s on 4 vCPUs (AMD EPYC).", "r²SCAN single point with band energies (6 atoms, 432 k-points, bands at 205 k-points): 15 s on 4 vCPUs (AMD EPYC).", "r²SCAN single point with density of states (6 atoms, 216 k-points, 1,728-point k-mesh for the density of states): 12 s on 4 vCPUs (AMD EPYC).", "r²SCAN+SOC single point with density of states (6 atoms, 216 k-points, 1,728-point k-mesh for the density of states): 18 s on 16 vCPUs (AMD EPYC).", "Together these used 11 vCPU-minutes."]}}